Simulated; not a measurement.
{"formula": "Nb5Se8", "space_group": "C2/m", "property": "orbital make-up of the electronic states", "method": {"name": "r²SCAN+rVV10, with Löwdin's projections of the states", "program": "our DFT code", "known_error": "In our tests on 61 crystals, our DFT code and VASP agreed within 0.05 eV on a centre and 1 point on a share nine times in ten, but another choice of orbitals often changes a share by 10 to 60% of itself, and typically moves a centre by 0.1 eV, or by 0.3 for an early metal's d and 0.7 for a metal's p."}, "notes": ["Our DFT code projects the states on free atoms' orbitals, made orthogonal by Löwdin's method, and our own script averages over energy, so counts and shares are approximate.", "A shell's centre is the mean energy of the middle 80% of its filled states, over all its element's atoms, and its marks are the means around their 10% and 90% points. Its count includes its share of the bonds, so a formally empty shell has one too.", "Energies are from the Fermi level, and states are counted down to −17 eV. A shell may have gaps between its marks, so its centre is a mean and needn't be a level. Weight in a distant band can pull a mark far out, and the centre too.", "Densities of states are of both spins, and are converged to about 5%, except beside narrow peaks and in dips. Those at the Fermi level are averaged over about 0.1 eV, so beside a steep edge they take in its tail.", "The rest of the states lies in shells that aren't named, such as most elements' outer s, or in no orbital, as between the atoms. Most metals' empty p shells aren't projected on, so their neighbours' counts and shares take in part of that weight.", "These states are calculated without spin–orbit coupling, which would split Se 4p.", "The remaining notes are on the crystal's structure and ground state.", "r²SCAN+rVV10 can give a metal moments that are too large, or that the real one lacks, and can choose the wrong order."], "caution": "The crystal's structure or ground state is in some doubt; see the notes after the results.", "structure": {"cell": {"a": 26.672, "b": 3.436, "c": 6.04, "beta": 102.4}, "sites": [["Nb", "2a", 0, 0, 0], ["Nb", "4i", 0.1287, 0, 0.1254], ["Nb", "4i", 0.3713, 0, 0.3601], ["Se", "4i", 0.0633, 0, 0.7319], ["Se", "4i", 0.1929, 0, 0.8613], ["Se", "4i", 0.3087, 0, 0.6409], ["Se", "4i", 0.4362, 0, 0.7545]], "relaxed_in": "r²SCAN+rVV10", "starting_structure": "a calculated one, made by putting other elements into a structure from the Materials Project or the Crystallography Open Database and relaxing it with the learned potential PET-OMat"}, "values": {"filled_shells": {"Nb 4d": {"electrons_per_atom": 4.2, "centre_eV": -2.71, "lower_mark_eV": null, "upper_mark_eV": -0.4}, "Se 4p": {"electrons_per_atom": 4.3, "centre_eV": -3.61, "lower_mark_eV": -5.8, "upper_mark_eV": -1.5}}, "states_at_the_fermi_level_per_eV_per_atom": 0.28, "mean_states_per_eV_per_atom_in_ranges_from_the_fermi_level": {"−1.5 to 0 eV": 0.49, "−0.3 to 0 eV": 0.53, "0 to 0.3 eV": 0.22, "0 to 1.5 eV": 0.27}, "shares_at_the_fermi_level_percent": {"Nb 4d": 74, "Se 4p": 23, "the rest": 4}, "states_at_the_fermi_level_per_eV_per_atom_of_its_element": {"Nb 4d": 0.54, "Se 4p": 0.1}}, "ground_state": {"method": "r²SCAN+rVV10", "program": "our DFT code", "energy_above_hull_meV_per_atom": 36, "magnetic_order": "antiferromagnetic"}, "notes_on_the_results": {"notes": ["Part of Nb 4d lies far down, among the s bands, which pull its lower mark down to −8.0 eV, so that isn't given as a value.", "Within 1.5 eV of the Fermi level the density of states, per eV and atom and averaged over about 0.1 eV, is highest (0.91) at −0.40 eV. It stays above half of that from −0.88 to −0.12 eV. Within 1.5 eV of the Fermi level it is lowest (0.092) at −1.25 eV.", "The remaining notes are on the crystal's structure and ground state.", "The crystal lies 36 meV per atom above another structure of this formula, one built by analogy with a form of Nb₄VSe₈, in space group P6_3/mmc."]}, "run_times": {"this_property": ["Our DFT code, r²SCAN+rVV10 single point with density of states (26 atoms, 90 k-points, 550-point k-mesh for the density of states, spin-polarised): 5.7 min on 16 vCPUs (AMD EPYC)."]}}